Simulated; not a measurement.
{"formula": "Sr(OH)2", "space_group": "Pnma", "property": "relaxed structure and formation energy", "method": {"name": "r²SCAN", "program": "our DFT code", "known_error": "On oxides and halides in our tests, it missed measured formation enthalpies by 0.07 eV per atom and volumes by 1% on average. Its competing phases and elements may have used any of our builds. Put on one zero, their energies agreed within 0.13 meV per atom in nine of ten, but about one magnetic run in fifty ended in another state."}, "notes": ["A learned potential took the relaxation's first steps, and DFT finished it. No distortion of lower symmetry was looked for, except any that an order of spins or orbitals brings, so the crystal may be unstable against one.", "The hull is built from a list of measured and predicted phases of these elements, in the same method. Most of those were relaxed by a learned potential and then loosely by DFT, which in a few left the potential's cell as it was.", "The formation energy leaves out zero-point energy, which matters with so much hydrogen.", "A label such as O1 counts that element's sites, in the structure's order.", "The formation energy is relative to fcc Sr (ferromagnetic in r²SCAN, unlike the real metal; the moments lower that metal by about 8 meV per Sr atom), O₂ molecules and H₂ molecules.", "The gap in r²SCAN is typically 20 to 30% too narrow, by our tests."], "values": {"formation_energy_eV_per_atom": -1.973, "energy_above_hull_meV_per_atom": 0, "cohesive_energy_eV_per_atom": 4.4, "band_gap_eV": 4.78, "gap_is_direct": false, "least_direct_gap_eV": 4.94, "density_g_per_cm3": 3.47, "volume_Å3_per_atom": 11.63, "magnetic_order": "none", "dimensions_of_bonding": 3, "is_polar": false, "nearest_neighbours_Å": {"O–H": 0.96, "Sr–O": 2.52}, "neighbours": {"Sr": "7 O at 2.52 to 2.73 Å", "O1": "1 H at 0.96 Å and 3 Sr (1 at 2.52 and 2 at 2.56 Å)", "O2": "1 H at 0.97 Å and 4 Sr (2 at 2.55, 1 at 2.64 and 1 at 2.73 Å)", "H1": "1 O at 0.97 Å, facing 1 O at 1.95 Å (O–H···O 161°)", "H2": "1 O at 0.96 Å, facing 2 O at 2.71 Å (O–H···O 119°)"}, "shortest_distances_of_other_pairs_Å": {"Sr–Sr": 3.91}, "lowest_mixture_of_other_formulas": [{"formula": "Sr3O(OH)4", "space_group": "P-3m1", "share_of_atoms": 0.6, "formation_energy_eV_per_atom": -2.108, "structure_is_by_analogy": true}, {"formula": "Sr(OH)2·H2O", "space_group": "Pmc2_1", "share_of_atoms": 0.4, "formation_energy_eV_per_atom": -1.638, "structure_is_from": "the Materials Project"}], "energy_above_that_mixture_meV_per_atom": -53}, "measured": ["Measured: formation enthalpy -959.4 kJ/mol (298 K).", "Measured: formation enthalpy -969 kJ/mol, or -2.01 eV/atom.", "Measured: formation enthalpy -959.4 kJ/mol, or -1.989 eV/atom (298 K)."], "structure": {"cell": {"a": 9.833, "b": 3.915, "c": 6.041}, "sites": [["Sr", "4c", 0.1602, 0.25, 0.102], ["O", "4c", 0.3737, 0.25, 0.8706], ["O", "4c", 0.3939, 0.25, 0.3473], ["H", "4c", 0.4093, 0.25, 0.1885], ["H", "4c", 0.4717, 0.25, 0.8718]], "relaxed_in": "r²SCAN", "before_relaxation": {"source": "a calculated one from the Materials Project", "space_group": "Pnma", "cell": {"a": 9.838, "b": 3.913, "c": 6.011}, "sites": [["Sr", "4c", 0.1595, 0.25, 0.1024], ["O", "4c", 0.3752, 0.25, 0.8731], ["O", "4c", 0.3937, 0.25, 0.3457], ["H", "4c", 0.4079, 0.25, 0.1849], ["H", "4c", 0.4735, 0.25, 0.8713]]}}, "notes_on_the_results": {"notes": ["Through its 7 O, Sr shares edges with 8 Sr, and corners with 2 Sr.", "An estimate puts this formula's other structure higher. It rests on a stored DFT result in ABINIT's r²SCAN, shifted by a fit to the scale of our DFT code's r²SCAN. Only the shift depends on a structure that a learned potential relaxed. The nearest is in space group P-3m1, and is estimated to lie about 15 meV per atom higher.", "The relaxed crystal is itself among the listed phases, one from the Materials Project, and the Materials Project or the COD lists a sample in its space group.", "No moments survive from a start with parallel spins.", "The band gap is indirect, from the zone-boundary point k = (0, 0, 0.5) to Γ. The least direct gap lies at Γ. Here k is in the reciprocal axes of the conventional cell."]}, "run_times": {"relaxation_and_ground_state": ["Our DFT code, r²SCAN single point, 2 runs (20 atoms): 12 s (40 k-points, spin-polarised) and 22 s (168 k-points) on 4 vCPUs.", "Our DFT code, r²SCAN relaxation (20 atoms, 40 k-points, 6 steps): 13 s on 4 vCPUs (AMD EPYC).", "Our DFT code, r²SCAN single point with band energies (20 atoms, 40 k-points, bands at 78 k-points): 6 s on 16 vCPUs (AMD EPYC).", "Our DFT code, r²SCAN single point with band energies, 2 runs (20 atoms, 40 k-points): 10 s (bands at 7 k-points) and 15 s (bands at 15 k-points) on 4 vCPUs (Intel Xeon).", "Together these used 6.4 vCPU-minutes."]}}